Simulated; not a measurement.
{"formula": "Ta2Cr3Fe", "space_group": "R-3m", "property": "relaxed structure and formation energy", "method": {"name": "r²SCAN", "program": "dft", "known_error": "On magnetic metals in our tests, it missed measured formation enthalpies by 0.08 eV per atom and volumes by 2% on average. Its competing phases and elements may have used any of our builds. Put on one zero, their energies agreed within 0.13 meV per atom in nine of ten, but about one magnetic run in fifty ended in another state."}, "notes": ["A learned potential took the relaxation's first steps, and DFT finished it. No distortion of lower symmetry was looked for, except any that an order of spins or orbitals brings, so the crystal may be unstable against one.", "The values with spin–orbit coupling rest on a further run, with no atom moved and the spins started along c. All the others leave it out.", "The hull is built from a list of measured and predicted phases of these elements, in the same method. Most of those were relaxed by a learned potential and then loosely by DFT, which in a few left the potential's cell as it was.", "In our tests the cohesive energies of 22 transition metals missed by 0.4 eV per atom on average, and a compound carries its elements' errors in proportion.", "The states at the Fermi level are averaged over about 0.1 eV.", "The formation energy is relative to bcc Ta, antiferromagnetic bcc Cr and ferromagnetic bcc Fe.", "Our list of phases has no other structure of this formula, so none was compared.", "r²SCAN puts the magnetic metals Cr, Fe and Co too low in energy beside many of their compounds, so one that has been made can seem unstable, most of all where that element is among its competing phases. In our tests, the formation energies of CoSb, Co₂P, Zr₂Co, HfCo₂, FeGe, FeSi and Cr₃Si lay about 0.1 to 0.2 eV per atom above measured ones, but those of Pt's alloys with Cr or Fe (CrPt₃, FePt, FePt₃ and Fe₃Pt) lay about as far below.", "r²SCAN can give a metal moments that are too large, or that the real one lacks, and can choose the wrong order."], "values": {"formation_energy_eV_per_atom": 0.045, "energy_above_hull_meV_per_atom": 78, "cohesive_energy_eV_per_atom": 5.13, "band_gap_eV": 0.0, "states_at_fermi_level_per_eV_per_atom": 0.66, "unenhanced_sommerfeld_coefficient_mJ_per_K2_per_mol_of_atoms": 1.55, "density_g_per_cm3": 11.67, "volume_Å3_per_atom": 13.61, "magnetic_order": "ferromagnetic", "kind_of_order_is_decided_in_this_method": true, "net_moment_μB_per_formula_unit": 3.38, "formation_energy_with_spin_orbit_eV_per_atom": 0.04, "band_gap_with_spin_orbit_eV": 0.0, "states_at_fermi_level_with_spin_orbit_per_eV_per_atom": 0.67, "dimensions_of_bonding": 3, "is_polar": false, "nearest_neighbours_Å": {"Cr–Cr": 2.4, "Cr–Fe": 2.47, "Ta–Fe": 2.82}, "neighbours": {"Ta": "3 Fe at 2.82 Å, 9 Cr (6 at 2.84 and 3 at 2.93 Å) and 4 Ta (3 at 2.97 and 1 at 3.01 Å)", "Cr": "4 Cr at 2.40 Å, 2 Fe at 2.47 Å and 6 Ta (4 at 2.84 and 2 at 2.93 Å) [icosahedron]", "Fe": "6 Cr at 2.47 Å and 6 Ta at 2.82 Å [icosahedron]"}, "lowest_mixture_of_other_formulas": [{"formula": "Cr", "share_of_atoms": 0.5}, {"formula": "Ta7Fe6", "space_group": "R-3m", "share_of_atoms": 0.361, "formation_energy_eV_per_atom": -0.089, "structure_is_from": "the Materials Project"}, {"formula": "Ta", "space_group": "P-42_1m", "share_of_atoms": 0.139, "formation_energy_eV_per_atom": -0.01, "lies_below_the_elements_reference": true, "structure_is_from": "the Materials Project"}], "energy_above_that_mixture_meV_per_atom": 78}, "structure": {"cell": {"a": 4.804, "c": 12.255}, "sites": [["Ta", "6c", 0, 0, 0.377], ["Cr", "9d", 0.5, 0, 0.5], ["Fe", "3a", 0, 0, 0]], "relaxed_in": "r²SCAN", "before_relaxation": {"source": "a calculated one from the Alexandria database", "space_group": "R-3m", "cell": {"a": 4.824, "c": 12.207}, "sites": [["Ta", "6c", 0, 0, 0.3757], ["Cr", "9d", 0.5, 0, 0.5], ["Fe", "3a", 0, 0, 0]]}}, "run_times": {"relaxation_and_ground_state": ["The learned potential PET-OMat, first guess at the structure, which DFT may not use (6 atoms): 9 s on 4 vCPUs (AMD EPYC).", "r²SCAN single point, 15 runs: from 5 s (6 atoms, 5×5×5 k-mesh, spin-polarised) to 56 s (12 atoms, 196 k-points, spin-polarised, light settings) on 4 vCPUs (Intel Xeon), summing to 4.7 min.", "r²SCAN single point, 7 runs (12 atoms, spin-polarised): from 21 s (216 k-points, light settings) to 42 s (256 k-points, light settings) on 16 vCPUs (Intel Xeon), summing to 4.3 min.", "r²SCAN relaxation, 5 runs (spin-polarised): from 11 s (6 atoms, 448 k-points, 5 steps) to 30 s (12 atoms, 240 k-points, 5 steps) on 16 vCPUs, summing to 1.8 min.", "r²SCAN single point with band energies (6 atoms, 10×10×10 k-mesh, bands at 288 k-points, spin-polarised): 17 s on 16 vCPUs (Intel Xeon).", "r²SCAN single point with density of states (6 atoms, 6×6×6 k-mesh, 12×12×12 k-mesh for the density of states, spin-polarised): 20 s on 4 vCPUs (Intel Xeon).", "r²SCAN+SOC single point with density of states (6 atoms, 6×6×6 k-mesh, 12×12×12 k-mesh for the density of states): 30 s on 16 vCPUs (Intel Xeon).", "Together these used 2.2 vCPU-hours."]}}